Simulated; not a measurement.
{"material": "perovskite SrTiO₃ with 2 Al for Ti and 1 O vacancy in 4 formula units, in the lowest arrangement found, stress-free", "wanted": "its permittivity, soft modes and gap, as a capacitor's dielectric", "series": ["perovskite SrTiO₃ with n times 2 Al for Ti and 1 O vacancy, in the lowest arrangement found, stress-free: the share changes", "perovskite SrTiO₃ with 2 M for Ti and 1 O vacancy in 4 formula units, in the lowest arrangement found, stress-free: M changes"], "method": "Plane-wave PAW DFT in VASP 6.6.1 (a patched build, r10), at 0 K and without spin, in a neutral periodic cell, Sr₄Ti₂Al₂O₁₁. It has a cutoff of 600 eV, mostly the GW potentials, a correction for Pulay stress, and 16 k-points, moved a quarter of a step off Γ. The learned potential PET-MAD relaxed all 8 distinct arrangements of the added and missing atoms. It then searched for distortions from 178 shaken starts, and PBEsol relaxed its lowest minimum. The arrangements had two searches, of which the second and longer favoured symmetric ones, and replaced the first only if PBEsol put it 3 meV per formula unit lower. As the cell repeats, its added Al atoms form endless rows of sites under 4 Å apart. Each functional relaxed the atoms and the lattice itself, and went on downhill wherever a vibration at Γ was unstable, alone or with a strain, whose stiffness was taken from the learned potential. So only distortions with this cell's period were tried. Force constants are by central differences: along all 54 directions in PBEsol, and along the soft and polar ones (16 in r²SCAN+rVV10 and 12 in the LDA) in the others, with PBEsol's between the rest. Optical permittivities and Born charges are by perturbation theory, which VASP doesn't have for meta-GGAs. So each permittivity that is labelled r²SCAN+rVV10 has that functional's structure and forces, but PBEsol's optical part and Born charges on that structure. For fields of 1 MV/cm, the atoms are relaxed at fixed strain under the field's forces on their zero-field Born charges, with the symmetry that the field leaves. Gaps are on a finer mesh through Γ. A hybrid's is for the r²SCAN+rVV10 structure, as PBEsol's gap there plus the hybrid's change from it on a coarse mesh. The dielectric-dependent hybrid is PBE0 with its share of exact exchange set to 1 over PBEsol's mean optical permittivity there.", "definitions": "Permittivities are relative and at fixed strain, for one domain with classical ions at 0 K, and have no part from moving walls, hopping defects or carriers. a, b and c are the conventional axes of the ideal perovskite structure, as this cell deforms them. Where it shears them, values along a, b and c are along the three perpendicular directions that lie nearest to them. A mean is a third of the trace. A numerical range is for every force constant being 0.1 eV/Å² stiffer or softer, and a permittivity is given as over a value where a direction that carries a dipole is too flat to resolve. The permittivity between two fields is the change in electric displacement over the change in field, each applied to the relaxed cell. An axis's soft mode is the lowest transverse vibration that gives at least a tenth of the ions' permittivity along it, or else the one that gives most. Where several give about a tenth, a slight change in the forces can change which that is. A negative frequency is an imaginary one. A polar distortion is one that allows a polarisation which the ions on their ideal sites wouldn't, and may be only a dopant's off-centring. Shifts are from the nearest ideal sites, less the anions' mean shift. Their polarisation has no part from the electrons, and includes that of the atoms that move around a dopant or vacancy, which isn't ferroelectricity. Space groups hold within 0.012 Å, and coordinations are Hoppe's effective ones. A cell's framework is the bonds of the cations on Ti's sites, up to 1.3 times each one's mean length. The cell counts as its phase while it keeps most of the ideal framework's bonds, gains few others, and keeps roughly its shape, so it may be tilted, distorted, or rebuilt around a dopant.", "known_errors": ["Against measurements, where the first method is judged by marks that were set beforehand. In these checks alone, a cell with any polar distortion counts as having a 1/ε of 0, since none of the measured crystals is ferroelectric.", "1/ε of titanates and KTaO₃ at room temperature, in r²SCAN+rVV10, PBEsol and the LDA: 5 values are off by a mean 46%, 61% and 32%, or with signs −43%, −61% and −12% (mark 20%). That misses. Scored again afterwards, with each polar cell's own permittivity: 5 values are off by a mean 36%, 42% and 32%, or with signs −33%, −41% and −12%.", "1/ε of rutile, titanates and BaZrO₃ under 50 K, in r²SCAN+rVV10, PBEsol and the LDA: 6 values are off by a mean 32%, 49% and 31%, or with signs −27%, −49% and −2.7% (mark 20%). That misses.", "1/ε between undoped oxides or their axes, in r²SCAN+rVV10, PBEsol and the LDA: 20 changes are off by 23%, 24% and 26% of their mean size (mark 50%); the sign is right in 20, 20 and 20 of 20 (mark 80%). That passes. Scored again afterwards, with each polar cell's own permittivity: 20 changes are off by 24%, 26% and 26% of their mean size; the sign is right in 20, 19 and 20 of 20.", "1/ε with doping or alloying, in rutile, perovskites and MgO, where Al in rutile has only a sign, in r²SCAN+rVV10, PBEsol and the LDA: 7 changes are off by 132%, 122% and 136% of their mean size (mark 50%); the sign is right in 8, 5 and 7 of 10 (mark 80%). That misses. Scored again afterwards, with each polar cell's own permittivity: 7 changes are off by 62%, 72% and 63% of their mean size; the sign is right in 8, 6 and 7 of 10.", "Whether a crystal, alloy or strained film is ferroelectric when cold, in r²SCAN+rVV10, PBEsol and the LDA: it's right in 17, 15 and 17 of 19 (mark 80%). That passes.", "SrTiO₃'s permittivity between ±1 MV/cm at room temperature, from a fit that is probably extrapolated, and which of two directions in rutile a field lowers more, in r²SCAN+rVV10, PBEsol and the LDA: 1 value is off by 39%, 54% and 17%, or with signs 39%, 54% and 17% (mark 30%); the sign is right in 1, 1 and 1 of 1 (mark 100%). That misses.", "Undoped oxides' soft modes at room temperature, in r²SCAN+rVV10, PBEsol and the LDA: 11 values are off by a mean 17%, 27% and 15%, or with signs −14%, −27% and −9% (mark 15%). That misses.", "Undoped oxides' lattice constants at room temperature, in r²SCAN+rVV10, PBEsol and the LDA: 12 values are off by a mean 0.2%, 0.3% and 1.2%, or with signs −0.2%, −0.3% and −1.2% (mark 0.5%). That passes.", "Undoped oxides' optical permittivity, which for the first method is PBEsol's on its structure, in r²SCAN+rVV10, PBEsol and the LDA: 7 values are off by a mean 15%, 16% and 15%, or with signs 15%, 16% and 15% (mark 10%). That misses.", "Undoped oxides' gaps, mostly optical ones, in HSE06, the dielectric-dependent hybrid, r²SCAN+rVV10, PBEsol and the LDA: 18 values are off by a mean 8%, 6%, 29%, 42% and 40%, or with signs −2.6%, 3.0%, −29%, −42% and −40% (mark 10%); 11 changes are off by 38%, 20%, 38%, 48% and 43% of their mean size (mark 50%); the sign is right in 10, 11, 10, 9 and 10 of 11 (mark 80%). That passes.", "Undoped SrTiO₃ is slightly ferroelectric here in r²SCAN+rVV10 and PBEsol, but not in the LDA, so a change that undoes this can raise its permittivity. The real crystal isn't polar even when cold, because of its ions' quantum motion, which is left out here.", "A ferroelectric cell's permittivity is that of one frozen domain. So a dopant or strain that makes it more polar can lower it here, and yet raise it at room temperature, by bringing the Curie point nearer. No such permittivity has a check against measurements.", "A finer k-mesh moved a soft mode's force constant by up to 0.1 eV/Å² in rutile, anatase and SrTiO₃, which is about 3% of a permittivity of 100, and 30% of one of 1,000. Equivalent axes can differ by as much. Four cases were repeated whole on finer meshes, which moved their gaps by under 1%.", "In the first 63 repeats in Quantum ESPRESSO, with other potentials, PBEsol's 1/ε differed by a median 3%. Soft crystals differed more: KTaO₃'s permittivity was about 330 here and 2,500 there, and BaO's 109 and 75.", "A doped cell is one arrangement, and not an average over them. So the arrangement, and the cell's shape, can decide the sign of a change, and of a trend with the share.", "The learned potential slightly favours polar forms. Of the first 135 cells that were searched again from another seed, two ended lower, by 1 and 4 meV per formula unit. "], "static_permittivity_along_a_b_c": {"r²SCAN+rVV10": [30.3, 30.3, 70.9], "PBEsol": [35.0, 35.0, 87.7], "LDA": [33.3, 33.3, 61.7]}, "mean_static_permittivity": {"r²SCAN+rVV10": 43.8, "PBEsol": 52.6, "LDA": 42.8}, "optical_permittivity_along_a_b_c": {"PBEsol on the r²SCAN+rVV10 structure": [4.76, 4.76, 5.02], "PBEsol": [4.76, 4.76, 5.02], "LDA": [4.74, 4.74, 5.02]}, "along c (the most polarisable axis in PBEsol)": {"static_permittivity's_numerical_range": {"r²SCAN+rVV10": [68.2, 73.8], "PBEsol": [83.4, 92.6], "LDA": [59.6, 64.1]}, "permittivity_between_fields_of_±1_MV_per_cm": {"r²SCAN+rVV10": 66.6, "PBEsol": 79.6, "LDA": 60.1}, "polarisation_gained_in_each_field_uC_per_cm2": {"r²SCAN+rVV10": [5.81, 5.81], "PBEsol": [6.96, 6.96], "LDA": [5.23, 5.23]}, "energy_stored_in_each_field_J_per_cm3": {"r²SCAN+rVV10": [2.81, 2.81], "PBEsol": [3.28, 3.28], "LDA": [2.56, 2.56]}}, "soft_mode_along_a_b_c_per_cm": {"r²SCAN+rVV10": [122, 122, 129], "PBEsol": [51, 51, 111], "LDA": [43, 43, 124]}, "its_share_of_the_ions'_permittivity": {"r²SCAN+rVV10": [0.13, 0.13, 0.76], "PBEsol": [0.12, 0.12, 0.79], "LDA": [0.18, 0.18, 0.67]}, "the_cell's_lowest_and_highest_optical_vibration_per_cm": {"PBEsol": [52, 921]}, "gap_eV": {"r²SCAN+rVV10": 2.51, "PBEsol": 2.17, "LDA": 2.19, "HSE06": 3.73, "dielectric-dependent hybrid": 4.07}, "dielectric-dependent_hybrid's_share_of_exact_exchange": 0.206, "space_group": {"r²SCAN+rVV10": "P4/mmm", "PBEsol": "P4/mmm", "LDA": "P4/mmm"}, "a_b_c_A": {"r²SCAN+rVV10": [3.809, 3.809, 3.894], "PBEsol": [3.81, 3.81, 3.889], "LDA": [3.776, 3.776, 3.852]}, "angles_deg": {"r²SCAN+rVV10": [90.0, 90.0, 90.0], "PBEsol": [90.0, 90.0, 90.0], "LDA": [90.0, 90.0, 90.0]}, "volume_per_formula_unit_A3": {"r²SCAN+rVV10": 56.51, "PBEsol": 56.45, "LDA": 54.9}, "mean_polar_shift_of_Ti_along_a_b_c_A": {"r²SCAN+rVV10": [0.0, 0.0, 0.0], "PBEsol": [0.0, 0.0, 0.0], "LDA": [0.0, 0.0, 0.0]}, "mean_angle_at_the_anions_that_join_octahedra_deg": {"r²SCAN+rVV10": 171.7, "PBEsol": 171.7, "LDA": 171.7}, "what_explains_them_in_r²SCAN+rVV10": {"by_element": {"Sr": {"mean_bond_A": 2.708, "shortest_bond_A": 2.644, "coordination": 10.9, "largest_shift_A": 0.0, "mean_PBEsol_born_charge_along_a_b_c_e": [2.43, 2.43, 2.71]}, "Al": {"mean_bond_A": 1.834, "shortest_bond_A": 1.749, "coordination": 4.9, "largest_shift_A": 0.2, "mean_PBEsol_born_charge_along_a_b_c_e": [4.02, 4.02, 2.15]}, "Ti": {"mean_bond_A": 1.961, "shortest_bond_A": 1.894, "coordination": 5.9, "largest_shift_A": 0.05, "mean_PBEsol_born_charge_along_a_b_c_e": [5.45, 5.45, 7.09]}, "O": {"largest_shift_A": 0.13, "mean_PBEsol_born_charge_along_a_b_c_e": [-2.61, -2.61, -2.67]}}, "framework's_bonds": {"ideal": 22, "lost": 0, "new": 0}, "cations_on_the_sites_beside_each_anion_vacancy": ["Al Al"], "valence_edge": {"over_the_mean_potential_at_the_oxygen_cores_eV": 122.56, "elements'_shares": {"O": 0.99}}, "conduction_edge": {"over_the_mean_potential_at_the_oxygen_cores_eV": 125.07, "elements'_shares": {"Ti": 0.87, "O": 0.11}}}, "changes": {"from": "perovskite SrTiO₃, stress-free", "1000 over the mean static permittivity": {"r²SCAN+rVV10": 21.3, "PBEsol": 15.9, "LDA": 21.9, "methods_agree_on_the_sign": "yes"}, "the permittivity between fields of ±1 MV/cm along the most polarisable axis": {"r²SCAN+rVV10": -172.4, "PBEsol": -187.4, "LDA": -134.9, "methods_agree_on_the_sign": "yes"}, "the gap, in eV": {"r²SCAN+rVV10": 0.13, "PBEsol": 0.05, "LDA": 0.21, "HSE06": 0.24, "dielectric-dependent hybrid": 0.65, "methods_agree_on_the_sign": "yes"}}, "a_further_search": "A search three times as long as the first, from another seed, ended no more than 0.5 meV per formula unit lower in PBEsol.", "r²SCAN+rVV10_structure": {"cell_A": [[3.809, 3.809, 0.0], [3.809, -3.809, 0.0], [0.0, 0.0, -7.789]], "fractional_positions": {"Sr": "0.0000 0.0000 0.5000; 0.0000 0.0000 0.0000; 0.5000 0.5000 0.5000; 0.5000 0.5000 0.0000", "Al": "0.0000 0.5000 0.7755; 0.0000 0.5000 0.2245", "Ti": "0.5000 0.0000 0.7432; 0.5000 0.0000 0.2568", "O": "0.0000 0.5000 0.0000; 0.2412 0.2588 0.7354; 0.5000 0.0000 0.5000; 0.2412 0.2588 0.2646; 0.5000 0.0000 0.0000; 0.2412 0.7412 0.7354; 0.2412 0.7412 0.2646; 0.7588 0.2588 0.7354; 0.7588 0.7412 0.7354; 0.7588 0.2588 0.2646; 0.7588 0.7412 0.2646"}}, "run_times": ["a search with the learned potential PET-MAD, 2 runs (19 atoms): 85 to 209 s each on 16 vCPUs (AMD EPYC).", "a search with the learned potential PET-MAD (19 atoms): 164 s on 32 vCPUs (AMD EPYC).", "PBEsol relaxation in VASP, 5 runs (19 atoms): 98 to 454 s each on 16 vCPUs (AMD EPYC, Intel Xeon).", "PBEsol forces on displaced atoms in VASP (19 atoms): 703 s on 16 vCPUs (AMD EPYC).", "r²SCAN+rVV10 relaxation in VASP (19 atoms): 542 s on 16 vCPUs (AMD EPYC).", "PBEsol permittivity and Born charges by perturbation theory in VASP, 2 runs (19 atoms): 384 to 500 s each on 16 vCPUs (AMD EPYC, Intel Xeon).", "r²SCAN+rVV10 forces on displaced atoms in VASP, 4 runs (19 atoms): 435 to 686 s each on 16 vCPUs (AMD EPYC, Intel Xeon).", "r²SCAN+rVV10 relaxation under constant forces in VASP (19 atoms): 837 s on 16 vCPUs (AMD EPYC).", "r²SCAN+rVV10 levels on a fine mesh in VASP (19 atoms): 180 s on 16 vCPUs (AMD EPYC).", "PBEsol relaxation under constant forces in VASP (19 atoms): 174 s on 16 vCPUs (AMD EPYC).", "PBEsol levels on a fine mesh in VASP, 2 runs (19 atoms): 105 to 123 s each on 16 vCPUs (AMD EPYC, Intel Xeon).", "LDA relaxation in VASP (19 atoms): 211 s on 16 vCPUs (AMD EPYC).", "LDA forces on displaced atoms in VASP (19 atoms): 474 s on 16 vCPUs (AMD EPYC).", "LDA permittivity and Born charges by perturbation theory in VASP (19 atoms): 365 s on 16 vCPUs (AMD EPYC).", "LDA relaxation under constant forces in VASP (19 atoms): 135 s on 16 vCPUs (AMD EPYC).", "LDA levels on a fine mesh in VASP (19 atoms): 126 s on 16 vCPUs (AMD EPYC).", "HSE06 single point in VASP (19 atoms): 300 s on 32 vCPUs (AMD EPYC).", "dielectric-dependent hybrid single point in VASP (19 atoms): 246 s on 32 vCPUs (AMD EPYC)."]}